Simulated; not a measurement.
{"formula": "Mg2SiSe4", "space_group": "Pnma", "property": "lattice thermal conductivity", "of": {"temperature_K": 600}, "method": {"name": "the phonons' Boltzmann equation with three-phonon, four-phonon and isotope scattering, and wave-like tunnelling between branches, on forces from r²SCAN", "program": "The DFT code, phono3py 4.13 and FourPhonon 1.3, with our own scripts for the force constants", "known_error": "In our test of r²SCAN near 300 K on 7 crystals with such strongly damped phonons, it was typically a factor of 1.4 from the measured value, and mostly too low."}, "notes": ["The crystal is taken as perfectly ordered, and any mixing of its elements on one kind of site, as in a solid solution, would usually lower the conductivity, and greatly if their masses differ widely.", "The conductivity is a mean over directions, for the perfect lattice as it is at 0 K, whether or not that survives to this temperature.", "The force constants were fitted to the forces in 50 randomly displaced supercells, with Born charges found by perturbation theory with r²SCAN.", "The strongest bonds set the cubic forces' share, which says little of a loosely held atom.", "The carriers' medians are weighted by the heat that each mode carries, and that of the free path needn't be the product of the other two. These medians follow whichever modes still carry the heat, so more scattering can raise them.", "Branches are counted from the lowest at each wavevector.", "The phonons' mesh has 189 wavevectors, and a listed mode's share of the heat is that of all its equivalent wavevectors together. The modes nearest Γ also stand for the longer waves that the mesh misses, so their shares, and those of the lowest frequencies, depend on the mesh.", "Tunnelling between branches is in the conductivity, and is left out of the shares of the heat and of the medians.", "An element's sites are numbered in the order in which the structure lists them.", "Wavevectors q are in the reciprocal axes of the conventional cell.", "The remaining notes are on the crystal's structure and ground state.", "The gap in r²SCAN is typically 20 to 30% too narrow, by our tests."], "caution": "Some of these results are doubtful; see the notes after them.", "structure": {"cell": {"a": 13.405, "b": 7.831, "c": 6.254}, "sites": [["Mg", "4a", 0, 0, 0], ["Mg", "4c", 0.2318, 0.25, 0.4939], ["Si", "4c", 0.4111, 0.25, 0.9045], ["Se", "4c", 0.0677, 0.25, 0.7431], ["Se", "4c", 0.4076, 0.25, 0.2646], ["Se", "8d", 0.1673, 0.5212, 0.2491]], "relaxed_in": "r²SCAN", "starting_structure": "a calculated one from the Materials Project"}, "values": {"conductivity_W_per_m_K": 1.5, "conductivity_by_axis_W_per_m_K": {"a": 1.1, "b": 1.3, "c": 2.0}, "isotopically_pure_conductivity_W_per_m_K": 1.5, "conductivity_in_100_nm_grains_W_per_m_K": 1.2, "conductivity_by_axis_within_one_100_nm_grain_W_per_m_K": {"a": 0.93, "b": 1.2, "c": 1.6}, "frequency_below_which_heat_is_carried_in_100_nm_grains_cm-1": {"50%": 51, "90%": 122}, "percent_of_heat_by_the_lowest_three_branches_in_100_nm_grains": 51, "lattice_thermal_diffusivity_mm2_per_s": 0.85, "isochoric_heat_capacity_MJ_per_m3_K": 1.73, "heat_carriers": {"median_free_path_nm": 14, "median_speed_km_per_s": 2.3, "median_lifetime_ps": 5.2, "percent_of_heat_capacity_that_carries_half_the_heat": 1.0}, "frequency_below_which_heat_is_carried_cm-1": {"50%": 46, "90%": 108}, "percent_of_heat_by_frequency_cm-1": {"0 to 40": 40, "40 to 60": 27, "60 to 80": 14, "80 to 100": 7, "100 to 120": 3, "120 to 140": 2, "140 to 160": 2, "over 160": 4}, "percent_of_heat_by_branch": {"1": 16, "2": 23, "3": 19, "4": 6, "5": 7, "6": 1, "7 to 84": 27}, "modes_that_carry_the_most_heat": [{"branch": 3, "at": "q = (0, 0, 1/9)", "equivalent_wavevectors": 2, "frequency_cm-1": 33, "speed_km_per_s": 5.4, "lifetime_ps": 30, "percent_of_heat": 7.4}, {"branch": 2, "at": "q = (1/3, 0, 1/9)", "equivalent_wavevectors": 4, "frequency_cm-1": 29, "speed_km_per_s": 2.7, "lifetime_ps": 21, "percent_of_heat": 3.2}, {"branch": 2, "at": "q = (1/3, 1/7, 1/9)", "equivalent_wavevectors": 8, "frequency_cm-1": 33, "speed_km_per_s": 2.7, "lifetime_ps": 12, "percent_of_heat": 3.0}, {"branch": 2, "at": "q = (0, 1/7, 1/9)", "equivalent_wavevectors": 4, "frequency_cm-1": 24, "speed_km_per_s": 2.8, "lifetime_ps": 22, "percent_of_heat": 2.8}, {"branch": 3, "at": "q = (0, 1/7, 0)", "equivalent_wavevectors": 2, "frequency_cm-1": 26, "speed_km_per_s": 4.2, "lifetime_ps": 16, "percent_of_heat": 2.5}, {"branch": 3, "at": "q = (0, 1/7, 1/9)", "equivalent_wavevectors": 4, "frequency_cm-1": 40, "speed_km_per_s": 4.7, "lifetime_ps": 6.8, "percent_of_heat": 2.4}, {"branch": 5, "at": "q = (1/3, 1/7, 1/9)", "equivalent_wavevectors": 8, "frequency_cm-1": 51, "speed_km_per_s": 3.9, "lifetime_ps": 4.5, "percent_of_heat": 2.3}, {"branch": 3, "at": "q = (1/3, 0, 0)", "equivalent_wavevectors": 2, "frequency_cm-1": 36, "speed_km_per_s": 3.8, "lifetime_ps": 9.8, "percent_of_heat": 1.9}], "heat_capacity_weighted_anharmonic_linewidth_percent_of_frequency": 5.0, "cubic_forces_at_classical_thermal_displacements_percent_of_harmonic": 25, "four_phonon_percent_of_heat_carrying_phonons_scattering": 12, "tunnelling_percent_of_conductivity": 20}, "ground_state": {"method": "r²SCAN", "program": "dft", "energy_above_hull_meV_per_atom": 0, "magnetic_order": "none"}, "notes_on_the_results": {"notes": ["The conductivity would be 12% higher without four-phonon scattering, and unchanged in the relaxation-time approximation.", "Our own correction for the longest sound waves, which phono3py's mesh samples poorly, gives 11% of the conductivity.", "The grains' walls are taken to scatter every phonon. The conductivity in grains includes 0.29 W/(m K) of tunnelling, which was calculated again with the walls' scattering added to the modes' widths. The values by axis within one grain include tunnelling.", "Tunnelling isn't calculated again for the mean values without four-phonon scattering and with one isotope of each element, but is held at 0.29 W/(m K).", "By the fitted force constants, the lowest optical mode at Γ is 45 cm⁻¹, moving the atoms mostly along b, with 84% of its kinetic energy on Se (34% on Se1 and 27% on Se2) and 10% on Mg (10% on Mg1); and the lowest mode of the waves that double the cell, at q = (1/2, 0, 0), is 29 cm⁻¹, moving the atoms mostly along b, with 81% of its kinetic energy on Se (37% on Se3 and 24% on Se1) and 12% on Mg. Under 40 cm⁻¹ the fit can be off by tens of cm⁻¹, and can hide a weak instability. A mode can be low because its atoms are heavy, so these shares needn't show which atom is held most loosely.", "At 600 K its phonons are strongly damped. Heat then also shifts their frequencies, which is left out, and can change the value by a third or more.", "A separate calculation of its harmonic spectrum, by frozen waves, found no imaginary mode at its own wavevectors."]}, "run_times": {"this_property": ["Drawing of randomly displaced supercells: 2 s on 4 vCPUs (Intel Xeon).", "r²SCAN single point, 54 runs: from 17 s (112 atoms, 2 k-points) to 87 s (84 atoms, 12 k-points) on 16 vCPUs, summing to 41 min.", "r²SCAN DFPT permittivity and Born charges with their ground state (28 atoms, 24 k-points, further k-points of its own for the field's response): 80 s on 16 vCPUs (AMD EPYC).", "phono3py and FourPhonon, phonon Boltzmann transport with three-phonon scattering and randomly sampled four-phonon processes, after a fit of force constants to given forces (28 atoms, 189 three-phonon q-points): 4.8 min on 16 vCPUs (Intel Xeon).", "Together these used 12 vCPU-hours."]}}